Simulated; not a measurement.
{"formula": "CsK2CrF6", "space_group": "P2_1/c", "property": "electric field gradients and quadrupole couplings", "method": {"name": "r²SCAN+U (U = 1 eV on Cr)", "program": "dft", "known_error": "In our tests on 74 crystals, none a known magnet or with a U, 83 quadrupole couplings lay typically 10% from the measured ones, but small ones can be far off, and in four salts with nearly degenerate d orbitals Fe's Mössbauer splittings were mostly 1.6 to 3 times too large."}, "notes": ["The gradients are for atoms at rest. Vzz is the tensor's principal value of largest size. A coupling is the size of eQVzz/h, for the isotope's tabulated quadrupole moment Q (Stone, IAEA, INDC(NDS)-0833, 2021). A site's number counts its element's sites in the structure's order.", "The gradients are those of the magnetic state, whose order, uneven filling of the orbitals or slight distortion can give a site a gradient or an asymmetry that the structure's symmetry forbids. Where it makes a site's atoms differ, the largest is given. An NQR line leaves out the hyperfine field of that order, which would split it.", "The remaining notes are on the crystal's structure and ground state.", "In our tests on five chlorides and bromides, the gap in r²SCAN with a U was up to 1.5 eV too narrow. We have tested no fluoride, whose gap may be several eV too narrow.", "r²SCAN+U can choose the wrong magnetic order, or give one to a crystal that really has none."], "caution": "Some of these results are doubtful; see the notes after them.", "structure": {"cell": {"a": 6.171, "b": 6.755, "c": 10.556, "beta": 124.49}, "sites": [["Cs", "2a", 0, 0, 0], ["K", "4e", 0.2199, 0.025, 0.7277], ["Cr", "2d", 0.5, 0, 0.5], ["F", "4e", 0.2213, 0.1483, 0.4841], ["F", "4e", 0.2462, 0.7041, 0.8761], ["F", "4e", 0.4376, 0.1271, 0.3188]], "relaxed_in": "r²SCAN+U (U = 1 eV on Cr)", "starting_structure": "a calculated one from the Alexandria database"}, "values": {"sites": {"Cs": {"Vzz_1e21_V_per_m2": -12.9, "asymmetry": 0.72, "isotope": "133Cs", "quadrupole_coupling_size_MHz": 1.07, "highest_NQR_line_MHz": 0.216}, "K": {"Vzz_1e21_V_per_m2": 1.89, "asymmetry": 0.86, "Vzz_axis": "at 73° to its shortest bond (to F)", "isotope": "39K", "quadrupole_coupling_size_MHz": 2.75, "highest_NQR_line_MHz": 1.54}, "Cr": {"Vzz_1e21_V_per_m2": -0.65, "asymmetry": 0.89, "isotope": "53Cr", "quadrupole_coupling_size_MHz": 2.36, "highest_NQR_line_MHz": 1.33}, "F1": {"Vzz_1e21_V_per_m2": 7.22, "asymmetry": 0.09}, "F2": {"Vzz_1e21_V_per_m2": 7.45, "asymmetry": 0.07}, "F3": {"Vzz_1e21_V_per_m2": 7.37, "asymmetry": 0.01}}}, "ground_state": {"method": "r²SCAN+U", "program": "dft", "energy_above_hull_meV_per_atom": 48, "magnetic_order": "ferromagnetic", "kind_of_order_is_decided_in_this_method": false}, "notes_on_the_results": {"notes": ["Where the asymmetry is near 1, Vzz's sign and axis say little.", "The remaining notes are on the crystal's structure and ground state.", "The magnetic order is undecided, since the lowest states are too close to rank with confidence."]}, "run_times": {"this_property": ["r²SCAN+U single point with electric field gradients (20 atoms, 120 k-points, spin-polarised): 49 s on 16 vCPUs (Intel Xeon)."]}}